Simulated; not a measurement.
{"formula": "YGaO3", "space_group": "Pnma", "property": "dielectric response", "method": {"name": "r²SCAN perturbation theory, at 0 K", "program": "dft", "known_error": "In our tests against measurements, in r²SCAN, electronic permittivities of main-group and closed-shell compounds were typically 4% too high (65 crystals), and static ones under 20 were 4% off (85, mostly measured at room temperature)."}, "notes": ["The indices and the reflectance, at normal incidence, hold well below the gap and above the vibrations, and the polarisability is by Clausius and Mossotti's relation. A single permittivity is a mean over directions, and the single index and the reflectance follow from the mean electronic permittivity. The principal indices are listed lowest first, and the birefringence is their spread.", "Tensors have x along a and y in the plane of a and b, and a Born tensor is that of the atom at its site's listed position, with a row for each direction of the field. An element's sites are numbered in the structure's order.", "The listed frequencies are harmonic, at Γ and transverse, with each degenerate set given once. Stability away from Γ wasn't calculated.", "The remaining notes are on the crystal's structure and ground state.", "The gap in r²SCAN is typically 20 to 30% too narrow, by our tests."], "values": {"static_permittivity": 19.0, "electronic_permittivity": 4.2, "ionic_permittivity": 14.8, "refractive_index": 2.05, "principal_refractive_indices": [2.028, 2.058, 2.06], "birefringence": 0.031, "reflectance_below_the_gap": 0.118, "electronic_polarisability_Å3_per_formula_unit": 6.76, "static_permittivity_tensor": [[17.5, 0, 0], [0, 19.9, 0], [0, 0, 19.5]], "electronic_permittivity_tensor": [[4.23, 0, 0], [0, 4.11, 0], [0, 0, 4.24]], "born_charges_e": [{"site": "Y", "mean": 3.82, "tensor": [[3.89, 0, 0.07], [0, 3.62, 0], [0.2, 0, 3.95]]}, {"site": "Ga", "mean": 3.31, "tensor": [[3.37, -0.09, 0.09], [-0.04, 3.3, 0.02], [0.13, 0.09, 3.27]]}, {"site": "O1", "mean": -2.39, "tensor": [[-2.13, 0, -0.35], [0, -2.56, 0], [-0.35, 0, -2.47]]}, {"site": "O2", "mean": -2.37, "tensor": [[-2.57, 0.12, 0.17], [0.14, -2.18, -0.09], [0.15, -0.12, -2.38]]}], "infrared_active_frequencies_cm-1": [134, 145, 164, 184, 200, 211, 245, 253, 262, 290, 297, 310, 319, 346, 358, 368, 372, 421, 457, 527, 537, 554, 570, 582, 597], "permittivity_that_each_adds": [0.07, 0.09, 0.18, 2.23, 1.29, 0.02, 0.94, 1.23, 1.08, 1.46, 0.48, 0.94, 2.15, 0.07, 0.01, 0.27, 1.2, 0.63, 0.2, 0.03, 0.02, 0.08, 0.0, 0.07, 0.02], "other_optical_frequencies_cm-1": [109, 149, 150, 172, 172, 186, 194, 195, 218, 249, 269, 280, 297, 314, 335, 339, 351, 376, 388, 394, 399, 401, 425, 491, 509, 509, 535, 551, 569, 636, 650, 676], "highest_polar_longitudinal_frequency_cm-1": 666}, "structure": {"cell": {"a": 5.535, "b": 7.547, "c": 5.256}, "sites": [["Y", "4c", 0.0671, 0.25, 0.4821], ["Ga", "4a", 0, 0, 0], ["O", "4c", 0.4651, 0.25, 0.6057], ["O", "8d", 0.197, 0.5543, 0.6952]], "relaxed_in": "r²SCAN", "starting_structure": "a calculated one from the Materials Cloud three-dimensional crystals database, as copied in the data set Massive Atomic Diversity"}, "ground_state": {"method": "r²SCAN", "program": "dft", "energy_above_hull_meV_per_atom": 31, "magnetic_order": "none"}, "notes_on_the_results": {"notes": ["Of the 14.8 that the ions add to the mean permittivity, 2.23 comes from the vibration at 184 cm⁻¹ (kinetic energy 46% Y, 33% O and 21% Ga), 2.15 from that at 319 cm⁻¹ (58% O, 27% Ga and 15% Y) and 1.46 from that at 290 cm⁻¹ (53% O and 43% Ga). The lowest vibration that adds 0.1 or more is at 164 cm⁻¹ (85% Ga and 14% O), and adds 0.18. The polar vibrations' mean frequency, weighted by what each adds and taken over inverse squares, is 252 cm⁻¹.", "The lowest optical vibration's kinetic energy is 64% Y, 20% Ga and 16% O, and the highest one's 100% O.", "The structure's symmetry forbids piezoelectricity."]}, "run_times": {"this_property": ["r²SCAN DFPT Γ-point phonons, permittivity and Born charges with their ground state (20 atoms, 54 k-points, 96-point k-mesh for the field's response in a reduced basis): 3.8 min on 16 vCPUs (AMD EPYC)."]}}